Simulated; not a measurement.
{"property": "core-level binding energies and their shifts (XPS)", "surface": "amorphous Ta₂O₅ with 4.7 OH per nm²", "species": "What this step leaves on the surface.", "step": "First ligand exchange, on amorphous Ta₂O₅ with 4.7 OH per nm²: Zr(NEtMe)₄ binds at O–H and loses NEtMe as HNEtMe", "equation": "O–H* + Zr(NEtMe)₄ → O–Zr(NEtMe)₃* + HNEtMe", "notation": "A star marks what is bound to the surface. NEtMe is ethylmethylamido.", "molecules": ["Zr(NEtMe)₄, tetrakis(ethylmethylamido)zirconium (TEMAZ)", "HNEtMe, ethylmethylamine"], "structure_from": "r²SCAN+rVV10 in our DFT code relaxed it, after a search with a learned potential. In that functional the step's energy is -2.36 eV, where a negative one is downhill. That doesn't show that the step occurs, and the product may have lower forms.", "series": ["Core levels after a step on several surfaces: Zr(NEtMe)₄ binds at X–H and loses NEtMe as HNEtMe, changing the surface", "Core levels after a step on amorphous Ta₂O₅ with 4.7 OH per nm²: M(NEtMe)₄ binds at O–H and loses NEtMe as HNEtMe, changing the central atom M", "Core levels after a step on amorphous Ta₂O₅ with 4.7 OH per nm²: ZrL₄ binds at O–H and loses L as HL, changing the ligand L", "Core levels after a step on amorphous Ta₂O₅ with 4.7 OH per nm²: Zr(NEtMe)₄ loses one NEtMe after another, the first as it arrives from the gas, changing the number of ligands already lost"], "slab": "The slab was cut from a glass that the learned potential PET-MAD-S 1.6 quenched from the melt, and that r²SCAN+rVV10 relaxed to zero stress. Its lower part is held, and carries three split water molecules. That potential placed the water, and annealed the slab, and r²SCAN+rVV10 then chose among several forms. Here its cell has 66 O, 24 Ta, 35 H, Zr, 9 C and 3 N in all, on 1.27 nm², which makes 0.79 of the added species per nm². This is one patch of 1.3 nm² of one glass, whose sites differ from each other and from other patches'. The clean face is metastable, as a rearranged form of a slab of 102 atoms lies about 1.0 eV lower in r²SCAN+rVV10.", "definition": "A binding energy is the energy that takes one electron out of that atom's core shell, with the other electrons relaxed and the nuclei held, as in the main line of an X-ray photoelectron spectrum (XPS). It counts from the clean face's vacuum level, with the substrate's own lines held where they are on the clean face, as spectra are aligned in practice. A measured spectrum counts from the sample's Fermi level, and so lies several eV lower, so it's the distances between the lines here, the substrate's included, that compare with one. A shift is this line less the other, so that a positive one is a higher binding energy. Its initial-state part is the change in the depth of the shell's Kohn–Sham level without a hole, and its final-state part is the rest, which is negative where the hole is better screened. Satellites, multiplets and vibrations are left out.", "method": "Plane-wave PAW DFT in VASP 6.6.1, in r²SCAN, HSE06 and PBEsol, all on that one structure, with a cutoff of 450 eV, real-space projectors, Gaussian smearing of 0.05 eV, the Γ point, and the Coulomb kernel cut off across the vacuum. The PAW files are O, Ta_pv, H, Zr_sv, C and N_GW. Each energy is the difference of two self-consistent total energies, with and without the hole (ΔSCF). The hole is spherical and has no spin, and the rest of the core is frozen. The runs have no spin. The electron leaves the slab. Our own classical correction turns the thin slab, with a hole in every cell, into a thick solid with one hole. It treats the hole as a charge in a layered dielectric (after Komsa and Pasquarello, Phys. Rev. Lett. 110, 095505, 2013), whose permittivity is the slab's own answer to a field in r²SCAN. With a hole the bands' fillings are held, with few or no empty bands, so VASP's warnings of too few bands and of their order are expected. The energy is minimised until a step gains under 3 meV, or for at most 16 steps (twice, if those still gain over 30), in PBEsol from the ground state's orbitals, and then in each other functional from the last one's. That aims at the state which grows out of the ground state, though where the hole pulls an empty level down, electrons can drift into it. Charges are Bader's, from critic2, and count the hole's own. They're only a rough guide to a shift, since a hole makes its atom's basin swell, and the border between two atoms of one element moves easily. So a species' gain of Bader electrons overstates what the hole draws from the slab, most of all where its atom is bonded to the surface. A bond here is a distance within about 0.4 Å of the sum of two covalent radii.", "scale": "The calculation gives only differences, so each functional is made to match one measured line of each element, which no shift depends on: Zr 3d5/2 at 178.8 eV from the Fermi level in zirconium (as given by the X-Ray Data Booklet), with HSE06 made to match r²SCAN on ZrCl4 gas instead; N 1s at 405.52 eV in NH3 gas (as given by Jana and Herbert, 2023); C 1s at 290.84 eV in CH4 gas (as given by Wang and Chong, 2025); O 1s at 539.9 eV in H2O gas (as given by Ozaki et al., 2016); Ta 4f7/2 at 21.6 eV from the Fermi level in tantalum (as given by the X-Ray Data Booklet), with HSE06 made to match r²SCAN on TaCl5 gas instead. ", "known_errors": "Our lab check was on OH, water and small molecules on oxides, half of them on TiO₂. r²SCAN missed 14 measured shifts between two lines of one element in one sample by 0.30 eV on average, or 11% of their mean size (HSE06 by 0.31 eV and PBEsol by 0.29 eV), and by 1.1 at most, and had the right sign in 14 of the 14 of 0.2 eV or more. It missed 4 distances between lines of unlike elements by 0.34 eV on average, or 0.16% (HSE06 by 0.26 eV and PBEsol by 0.53 eV), and by 0.5 at most. That met our own marks. It had no case like this one, with such a species on this sort of substrate, so these values' errors may be larger. A transition metal's own line in a compound is less sure: r²SCAN missed 6 measured shifts of Ti, Cr, Fe and Co between gases by 0.45 eV on average, or 18% (HSE06 by 0.30 eV). The scale of Zr and Ta is set in a metallic crystal, and carries over to other materials less well. On such scales r²SCAN's binding energies of gases were off from measurements by -0.1 to +0.1 eV for Sn, -1.2 to -0.3 eV for Ti, -1.1 to -0.3 eV for Cr, +0.3 to +0.4 eV for Fe and +0.2 to +0.9 eV for Co (at most 0.3%), and no other element was tested. A distance between such a line and another element's has that error too, and shifts between like compounds should be surer. On the molecules by which we chose the PAW files, r²SCAN's shifts differed on average from those of all-electron PySCF, whose whole core relaxes, by 0.05 eV for Zr (2%; 4 molecules; 0.05 eV in the final-state part alone), 0.04 eV for N (1%; 8 molecules; 0.02 eV in the final-state part alone), 0.05 eV for C (1%; 10 molecules; 0.03 eV in the final-state part alone), 0.03 eV for O (2%; 8 molecules; 0.05 eV in the final-state part alone) and 0.19 eV for Ta (6%; 3 molecules; 0.07 eV in the final-state part alone). In tests on a few insulators and semiconductors, a line moved by 0.03 eV on average and 0.16 at most with the holes twice as far apart, at the same coverage (21 holes, in PBEsol); by 0.03 eV on average and 0.10 at most with a thicker slab (9 holes, in PBEsol); by 0.01 eV on average and 0.08 at most with a finer k-mesh (15 holes, in PBEsol); by 0.03 eV on average and 0.13 at most with a cutoff of 600 eV and exact projectors (9 holes, in r²SCAN). Between our thin slabs of one compound, the distance of the substrate's own lines from each other varies by up to about 0.4 eV (0.7 in SrTiO₃). No shift of a surface species from a free molecule was checked against measurements, and such a one also has the error of the face's vacuum level. The lines are for this coverage, and include the field of the species in the other cells. In three PBEsol tests outside metals, a quarter of the coverage moved a line by 0.14 to 0.37 eV, or 14 to 27% of the species' change to the vacuum level. A line also depends on its structure: bonds 0.02 Å shorter moved one molecule's Hf 4f by 0.22 eV.", "substrate": {"about": "Its own lines are of a hole on one atom near the clean slab's middle, which is only 6 Å under its outermost atoms, moved by their initial-state shifts to the mean of that element's atoms there.", "binding_energy_eV": {"Ta 4f7/2": {"r²SCAN": 31.09, "HSE06": 31.19, "PBEsol": 30.48}, "O 1s": {"r²SCAN": 535.23, "HSE06": 535.32, "PBEsol": 535.34}}, "standard_deviation_of_those_atoms'_levels_in_r²SCAN_eV": {"Ta": 0.24, "O": 0.39}, "electronic_permittivity_in_the_slab's_middle_in_r²SCAN": 4.7, "change_of_the_vacuum_level_from_the_clean_face's_in_r²SCAN_eV": -0.23}, "lines": [{"line": "Zr 3d5/2", "atom": "Zr1", "which_is": "Zr in C9H24N3Zr, bonded to 3 N, and to 2 O of the surface", "atoms_like_it_with_itself": 1, "bond_lengths_ang": {"N": [2.03, 2.07, 2.13], "surface O": [2.11, 2.35]}, "height_over_the_clean_face's_outermost_heavy_atom_ang": 0.4, "binding_energy_eV": {"r²SCAN": 185.32, "HSE06": 185.34, "PBEsol": 184.99}, "shifts": [{"from": "free Zr(NEtMe)4's Zr bonded to 4 N", "eV": {"r²SCAN": 0.16, "HSE06": 0.18, "PBEsol": 0.12}, "initial-state_part_in_r²SCAN_eV": 0.93, "final-state_part_in_r²SCAN_eV": -0.77}], "in_r²SCAN": {"bader_charge_without_and_with_the_hole_e": [2.42, 2.35], "species'_gain_of_bader_electrons_with_the_hole": 0.23, "correction_for_the_hole's_images_already_included_eV": 2.89}}, {"line": "N 1s", "atom": "N2", "which_is": "N in C9H24N3Zr, bonded to 2 C and Zr", "atoms_like_it_with_itself": 1, "bond_lengths_ang": {"C": [1.45, 1.46], "Zr": [2.07]}, "height_over_the_clean_face's_outermost_heavy_atom_ang": 1.7, "binding_energy_eV": {"r²SCAN": 401.97, "HSE06": 402.02, "PBEsol": 402.16}, "shifts": [{"from": "free Zr(NEtMe)4's N bonded to 2 C and Zr", "eV": {"r²SCAN": -0.68, "HSE06": -0.66, "PBEsol": -0.67}, "initial-state_part_in_r²SCAN_eV": 0.12, "final-state_part_in_r²SCAN_eV": -0.8}], "in_r²SCAN": {"bader_charge_without_and_with_the_hole_e": [-1.29, -1.2], "species'_gain_of_bader_electrons_with_the_hole": 0.13, "correction_for_the_hole's_images_already_included_eV": 2.96}}, {"line": "N 1s", "atom": "N3", "which_is": "N in C9H24N3Zr, bonded to 2 C and Zr", "atoms_like_it_with_itself": 2, "bond_lengths_ang": {"C": [1.45, 1.45], "Zr": [2.03]}, "height_over_the_clean_face's_outermost_heavy_atom_ang": 0.9, "binding_energy_eV": {"r²SCAN": 402.32, "HSE06": 402.35, "PBEsol": 402.49}, "shifts": [{"from": "free Zr(NEtMe)4's N bonded to 2 C and Zr", "eV": {"r²SCAN": -0.32, "HSE06": -0.32, "PBEsol": -0.34}, "initial-state_part_in_r²SCAN_eV": 0.49, "final-state_part_in_r²SCAN_eV": -0.81}], "in_r²SCAN": {"bader_charge_without_and_with_the_hole_e": [-1.29, -1.2], "species'_gain_of_bader_electrons_with_the_hole": 0.12, "correction_for_the_hole's_images_already_included_eV": 2.89}}, {"line": "C 1s", "atom": "C4", "which_is": "C in C9H24N3Zr, bonded to 2 H, N and C", "atoms_like_it_with_itself": 3, "bond_lengths_ang": {"H": [1.09, 1.1], "N": [1.46], "C": [1.53]}, "height_over_the_clean_face's_outermost_heavy_atom_ang": 0.5, "binding_energy_eV": {"r²SCAN": 290.06, "HSE06": 290.11, "PBEsol": 290.05}, "shifts": [{"from": "free Zr(NEtMe)4's C bonded to 2 H, N and C", "eV": {"r²SCAN": -0.72, "HSE06": -0.71, "PBEsol": -0.75}, "initial-state_part_in_r²SCAN_eV": 0.25, "final-state_part_in_r²SCAN_eV": -0.97}], "in_r²SCAN": {"bader_charge_without_and_with_the_hole_e": [0.37, -0.76], "species'_gain_of_bader_electrons_with_the_hole": 0.1, "range_of_the_like_atoms'_initial-state_shifts_from_this_one_eV": [-0.11, 0.04], "correction_for_the_hole's_images_already_included_eV": 2.85}}, {"line": "C 1s", "atom": "C5", "which_is": "C in C9H24N3Zr, bonded to 3 H and N", "atoms_like_it_with_itself": 3, "bond_lengths_ang": {"H": [1.09, 1.1, 1.1], "N": [1.45]}, "height_over_the_clean_face's_outermost_heavy_atom_ang": 1.8, "binding_energy_eV": {"r²SCAN": 290.21, "HSE06": 290.24, "PBEsol": 290.18}, "shifts": [{"from": "free Zr(NEtMe)4's C bonded to 3 H and N (the mean of 4 such atoms, at 290.77 eV in r²SCAN, which lie from 290.72 to 290.89)", "eV": {"r²SCAN": -0.56, "HSE06": -0.56, "PBEsol": -0.57}, "initial-state_part_in_r²SCAN_eV": 0.15, "final-state_part_in_r²SCAN_eV": -0.71}], "in_r²SCAN": {"bader_charge_without_and_with_the_hole_e": [0.33, -0.76], "species'_gain_of_bader_electrons_with_the_hole": 0.09, "range_of_the_like_atoms'_initial-state_shifts_from_this_one_eV": [-0.21, 0.08], "correction_for_the_hole's_images_already_included_eV": 2.98}}, {"line": "C 1s", "atom": "C6", "which_is": "C in C9H24N3Zr, bonded to 3 H and C", "atoms_like_it_with_itself": 3, "bond_lengths_ang": {"H": [1.09, 1.09, 1.09], "C": [1.52]}, "height_over_the_clean_face's_outermost_heavy_atom_ang": 0.9, "binding_energy_eV": {"r²SCAN": 289.38, "HSE06": 289.41, "PBEsol": 289.36}, "shifts": [{"from": "free Zr(NEtMe)4's C bonded to 3 H and C", "eV": {"r²SCAN": -0.7, "HSE06": -0.69, "PBEsol": -0.73}, "initial-state_part_in_r²SCAN_eV": 0.22, "final-state_part_in_r²SCAN_eV": -0.92}], "in_r²SCAN": {"bader_charge_without_and_with_the_hole_e": [-0.04, -1.14], "species'_gain_of_bader_electrons_with_the_hole": 0.07, "range_of_the_like_atoms'_initial-state_shifts_from_this_one_eV": [-0.13, 0.26], "correction_for_the_hole's_images_already_included_eV": 2.89}}, {"line": "O 1s", "atom": "O7", "which_is": "surface O bonded to H and Ta, and to Zr of the species", "atoms_like_it_with_itself": 1, "bond_lengths_ang": {"H": [0.99], "Ta": [2.06], "species Zr": [2.11]}, "hydrogen_bonds": ["donated to O, 1.86 Å from the H"], "height_over_the_clean_face's_outermost_heavy_atom_ang": -1.2, "binding_energy_eV": {"r²SCAN": 536.25, "HSE06": 536.29, "PBEsol": 536.24}, "shifts": [{"from": "the substrate's own line", "eV": {"r²SCAN": 1.02, "HSE06": 0.98, "PBEsol": 0.9}, "initial-state_part_in_r²SCAN_eV": 0.26, "final-state_part_in_r²SCAN_eV": 0.76}], "in_r²SCAN": {"bader_charge_without_and_with_the_hole_e": [-1.33, null], "correction_for_the_hole's_images_already_included_eV": 2.65}}, {"line": "O 1s", "atom": "O8", "which_is": "surface O bonded to 2 Ta, and to Zr of the species", "atoms_like_it_with_itself": 1, "bond_lengths_ang": {"Ta": [2.0, 2.05], "species Zr": [2.35]}, "height_over_the_clean_face's_outermost_heavy_atom_ang": -1.6, "binding_energy_eV": {"r²SCAN": 534.97, "HSE06": 535.04, "PBEsol": 535.04}, "shifts": [{"from": "the substrate's own line", "eV": {"r²SCAN": -0.26, "HSE06": -0.28, "PBEsol": -0.3}, "initial-state_part_in_r²SCAN_eV": -0.23, "final-state_part_in_r²SCAN_eV": -0.03}], "in_r²SCAN": {"bader_charge_without_and_with_the_hole_e": [-1.27, -0.79], "correction_for_the_hole's_images_already_included_eV": 2.61}}], "agreement_of_the_functionals": {"shifts_whose_sign_they_agree_on": 8, "shifts_whose_sign_they_disagree_on": 0, "their_mean_span": "0.04 eV, or 7% of the shifts' mean size"}, "clean_face's_top_atoms'_binding_energies_in_r²SCAN_eV": ["O bonded to H and Ta, 1.2 Å deep: 535.55", "O bonded to H and Ta, 0.3 Å deep: 537.35", "O bonded to H and 2 Ta, 1.8 Å deep: 536.95", "O bonded to 2 Ta, 3.0 Å deep: 535.31", "O bonded to 3 Ta, 2.8 Å deep: 535.59"], "structure": {"about": "In Å, with z along the outward normal. The atoms with lines are numbered, and the rest of the species and the slab's nearest atoms follow.", "cell_ang": [[11.128, 0.0, 0.0], [-0.443, 11.412, 0.0], [0.0, 0.0, 26.0]], "atoms": ["Zr1 0.00 0.00 0.00", "N2 -0.83 -1.41 1.28", "N3 -1.10 1.62 0.53", "C4 3.11 -0.57 0.14", "C5 -0.56 2.62 1.43", "C6 0.70 -3.21 0.47", "O7 -0.74 -1.16 -1.60", "O8 1.00 0.72 -2.00", "C 4.47 0.02 0.51", "N 1.98 0.08 0.79", "C 2.06 0.02 2.24", "H 4.47 1.12 0.45", "H 4.76 -0.23 1.53", "H 5.25 -0.37 -0.15", "H 3.14 -1.64 0.39", "H 2.96 -0.51 -0.94", "H 1.11 0.32 2.70", "H 2.27 -1.00 2.59", "H 2.84 0.68 2.65", "C -0.64 -2.84 1.08", "C -1.94 -1.17 2.17", "H 1.52 -2.93 1.15", "H 0.88 -2.73 -0.50", "H 0.76 -4.29 0.30", "H -1.45 -3.24 0.44", "H -0.74 -3.36 2.04", "H -2.11 -0.10 2.30", "H -1.76 -1.61 3.17", "H -2.88 -1.61 1.80", "C -3.14 0.92 -0.72", "C -2.46 1.98 0.13", "H -4.15 1.26 -0.97", "H -3.22 -0.03 -0.20", "H -2.62 0.76 -1.66", "H -3.06 2.16 1.04", "H -2.43 2.93 -0.41", "H -1.18 2.73 2.33", "H -0.49 3.60 0.94", "H 0.45 2.36 1.75", "H -1.18 -2.04 -1.67", "H 2.08 1.70 0.20", "H 4.26 1.30 -1.42", "Ta 0.03 -0.38 -3.35", "Ta 1.85 2.57 -2.22", "O -1.24 1.02 -3.50", "O -0.99 -1.84 -4.09", "O 2.00 2.56 -0.33", "O 1.62 -1.70 -3.08", "O 3.87 1.75 -2.18", "H -2.35 -4.21 -1.96", "O 0.14 3.19 -2.80", "O -1.78 -3.61 -2.46", "O 2.46 2.11 -4.05", "O 4.57 -0.51 -3.38", "O 0.81 0.04 -5.05", "O 2.11 -4.69 -3.14"]}, "run_times": ["the ground state of a slab in VASP, in PBEsol and then r²SCAN and then HSE06, with its answer to a field (138 atoms): 1,992 s on 16 vCPUs (Intel Xeon).", "a core hole of a slab in VASP, in PBEsol and then r²SCAN and then HSE06, 8 runs (138 atoms): 1,050 to 1,964 s each on 16 vCPUs (AMD EPYC, Intel Xeon)."]}